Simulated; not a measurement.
{"formula": "TaFe2Ru", "space_group": "P4mm", "property": "optical response and colour of a metal", "method": {"name": "r²SCAN", "program": "dft", "known_error": "In our tests on 21 metals, its reflectance near 633 nm missed the measured one by 4 percentage points in the median, but by 19 to 28 in copper, TiN and AuAl₂, and in an earlier test by 38 in VN."}, "notes": ["The spectrum is that of independent particles, without local fields or spin–orbit coupling. The free electrons' damping isn't calculated, but taken as 0.1 eV. The transitions between bands are smeared by 0.1 eV, and their lifetimes, which would smooth peaks and dips, are left out.", "A reflectance is a flat surface's at normal incidence, and the colour is that of its mirror reflection in daylight. They and ε are means over polarisations. The film is free-standing and has that mean ε, and the sunlight is AM1.5G. The sphere is far smaller than the wavelength, and a value for a range is a mean over photon energy.", "These are the figures of the magnetic order that is given, and can change much with that order. The plasma energy and colour can be far off if the moments are false.", "The lowest plasmon is taken as the first energy at which ε₁ rises through zero with an ε₂ under 2, or under 5 if that zero is sharp. The strongest peak of energy loss can lie far higher. Over 8 eV ε₁ often grazes zero, so the plasmon can be many eV wide, and another zero could have counted. Its energy hasn't been tested against measurement.", "The remaining notes are on the crystal's structure and ground state.", "r²SCAN puts the magnetic metals Cr, Fe and Co too low in energy beside many of their compounds, so one that has been made can seem unstable, most of all where that element is among its competing phases.", "r²SCAN can give a metal moments that are too large, or that the real one lacks, and can choose the wrong order."], "values": {"unscreened_plasma_energy_of_free_electrons_eV": 2.68, "least_unscreened_plasma_energy_over_polarisations_eV": 2.59, "polarisation_of_plasmon_and_onset": "none, as they are those of the mean ε", "lowest_plasmon_eV": 15.8, "interband_onset_eV": null, "reflectance_percent": {"450 nm": 56, "550 nm": 58, "633 nm": 60, "650 nm": 60}, "permittivity_at_633_nm": {"ε1": 5.1, "ε2": 33}, "interband_ε2": {"0.5 eV": 37, "0.75 eV": 47, "1 eV": 63, "1.25 eV": 38, "1.5 eV": 35, "2 eV": 32, "3 eV": 21, "5 eV": 13}, "colour_CIELAB": {"L*": 81, "a*": 0, "b*": 2, "C*": 2}, "sunlight_absorbed_by_an_opaque_piece_percent": 40, "daylight_through_a_10_nm_film_percent": 14, "width_of_hyperbolic_range_eV": 0.0, "absorption_of_a_small_sphere_in_water_um2_per_um3": {"400 to 700 nm": 9.7, "700 to 1350 nm": 3.1}, "mean_interband_ε2_from_800_to_2500_nm": 45}, "structure": {"cell": {"a": 3.064, "c": 5.886}, "sites": [["Ta", "1a", 0, 0, 0], ["Fe", "1a", 0, 0, 0.4804], ["Fe", "1b", 0.5, 0.5, 0.257], ["Ru", "1b", 0.5, 0.5, 0.7399]], "relaxed_in": "r²SCAN", "starting_structure": "a calculated one from the Alexandria database"}, "ground_state": {"method": "r²SCAN", "program": "dft", "energy_above_hull_meV_per_atom": 52, "magnetic_order": "ferromagnetic"}, "notes_on_the_results": {"notes": ["The free electrons' plasma energy is 2.68 eV (2.7 across c and 2.6 along c). The mean ε₁ first rises through zero at 0.29 eV, but with an ε₂ of 57 that is too damped to count as a plasmon. The lowest zero that is sharp, or has little loss, is the plasmon at 15.80 eV.", "Up to 8 eV, the mean ε₂ of the transitions between bands has a local peak of 64 at 1.0 eV. It is already over 1 at 0.3 eV, the lowest energy that is looked at, so no onset is given. A clear window, in which it stays under 1 just above the plasmon, is looked for only where the plasmon lies under 5 eV.", "The absorption of a small sphere of it in water has no strong, clear peak between 0.5 and 5 eV, but rises to 40 μm² per μm³ by 5 eV. The sphere's plasmon needs ε₁ near −3.5 and a small ε₂.", "From 2.42 eV to 3.61 eV, ε₁ is negative for one polarisation and positive for another, and that is the widest of several such stretches. But to count as hyperbolic it has to be larger in size than ε₂ in both, and no such range is 0.05 eV wide. Within that stretch it comes nearest at 3.38 eV, where ε is −2.3 + 19i across c and 2.6 + 21i along c."]}, "run_times": {"this_property": ["r²SCAN single point with independent-particle optics (4 atoms, 3,600 k-points, 1,800-point k-mesh for the optics, 72 bands, k·p interpolation between the k-points, spin-polarised): 3.3 min on 4 vCPUs (Intel Xeon)."]}}